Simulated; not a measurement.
{"stack_from_the_bottom_up": "Mo(001) | about 7.5 N atoms per nm² | Mo(001)", "subject": "The electrical resistance and the adhesion of a join that holds foreign atoms, such as an etch, a precursor or the air leaves, as at the floor of a via in a chip's wiring.", "series": ["Conductors on both sides of about 7.5 N atoms per nm² (what changes is the conductor)", "About 7.5 foreign atoms per nm² between two crystals of Mo(001) (what changes is their element)"], "method": {"structure": "Plane-wave PAW r²SCAN in our DFT code, at 0 K, with a smooth cutoff centred on 510 eV and no spin–orbit coupling. The slab has 88 atoms and 60 Å², with vacuum beyond it and a dipole correction. Its crystals share one plane lattice, at which each bulk was relaxed along the normal. Each lead's outer planes keep that bulk's spacing, and the upper ones move as one block. The rest was relaxed with 12 k-points in the plane and 0.2 eV of Gaussian smearing, with spin. The candidate forms were ranked without spin, and only the lowest few were tried with it.", "search": "The learned potentials PET-MAD-XS and PET-MAD proposed forms, in 990 relaxations and short anneals. Those varied each crystal's translation and twin, the foreign atoms' places, and the number of each lead's atoms at its face (by whole formula units), which come from or go to its bulk. 4 of 4 independent searches ended within 0.01 J/m² of PET-MAD's lowest. r²SCAN relaxed 14 forms, and the lowest that kept both leads' crystals whole is given, whose start PET-MAD had put 0.02 J/m² over its own. The faces, their orientation and the repeat were chosen, and the foreign atoms were kept at the join and from forming a gas's molecules, so their loss wasn't tried.", "resistance": "Landauer transmission at zero bias between two semi-infinite perfect crystals, from plane-wave PAW DFT in our DFT code, in r²SCAN, PBEsol and LAK (the meta-GGA of Lebeda, Aschebrock and Kümmel), all on one structure. The junction's potential comes from a slab of 172 atoms, with about 15 Å or more of each crystal, k-points that span 38 Å or more, a Gaussian smearing of 0.1 eV and no search for lower electronic states. Each crystal's potential comes from a bulk run of its own. The plane waves fade out smoothly around 510 eV in r²SCAN, 480 eV in PBEsol and 570 eV in LAK. The conductance per area, G, is averaged over the electrons' energies at 300 K, with the atoms at rest, and is summed over 86 inequivalent k-points in r²SCAN, on a fixed mesh of 14×12. With G₁ and G₂ the perfect crystals' ballistic conductances, the specific resistance is 1/G − (1/G₁ + 1/G₂)/2, a formula that takes the arriving electrons' directions to be randomised. 1 fΩ m² is 10⁻¹⁵ Ω m².", "adhesion": "The work of separation is the least that was found for a cut at the join, with the foreign atoms free to take any place on either face, so a fast crack may need more. The leads' atoms only relax after each such move, though that can rebuild a face. None comes from or goes to the bulk on parting, so the faces keep any vacancies of the join. The potentials relaxed 810 partings, and r²SCAN their best 6. Those came from two independent searches, whose works agreed within 0.01 J/m². They tried other places for the foreign atoms only in cuts that ran among them or within about a plane of the nearest, though then from any depth, and only relaxed the other cuts. Each half keeps the stack's plane lattice, and was shaken and relaxed by r²SCAN, with no other search for reconstructions. The energies are single points with 30 k-points and 0.15 eV of smearing, extrapolated to none, each with a search for lower electronic states, which tries other magnetic orders in r²SCAN only. PBEsol and RPBE use r²SCAN's structures, scaled evenly to their own mean volume of the two leads."}, "checks_and_errors": {"resistance": "This method missed its lab check. On sharp joins of 27 pairs of elemental metals, the main method differed from the resistances measured in cold, mostly sputtered multilayers by a factor of 1.8 on average, with 16 too high, and several off by over threefold. A magnet counted by a quarter of the sum of its two spins' resistances. Without the 4 pairs that mix most in those samples the mean factor was 1.6. Where two pairs' measurements differ by over 75%, it ordered them rightly 83% of the time. Through a layer of h-BN it was many orders of magnitude under the one measurement, whose transferred sheet may not have been in clean contact. We found no usable measurement for a conducting liner, a residue or a compound's join. As a second code, SIESTA with TBtrans repeated 88 of our smaller junctions in PBEsol, on the same structures and by the same formula. Of those, 53 had a liner or residue, and 81 were drawn at random. It gave no result on 2 more. It hadn't finished 2 more. Our DFT code's whole resistance differed from SIESTA's by a median 1.9%, and by at most 17%.", "adhesion": "Works of adhesion missed our lab check, on 12 similar pairs, nearly all with Cu. Clean cells at 0 K differed from the measurements, most of which were made hot, by 99% of their size on average (10 too high).", "our_tests_of_these_stacks": "In 12 stacks, longer leads with refined k-points moved the resistance by under 4%, but by 9% through graphene. In eight, denser k-points moved the work by under 1%. The structure is far less sure. Nearly tied forms have differed twofold in resistance. In ten such joins a repeat of 1.6 to 2 times the area, with nearly the same amount, changed the resistance by a median 11% and by up to 33%. It changed the work by a median 11% and by up to 43%, except that the weakest join's doubled. Those changes include any misses of the searches. In 12 drawn at random, a search of twice the effort from another seed ended over 0.01 J/m² lower twice and higher twice, by up to 0.09 J/m² (about 4% of a typical work). ", "limits": "A join with foreign atoms is in the lowest form that was found with the conductors' faces free to rearrange, and not as a process would leave it. Leads of one conductor are aligned or twinned, so their clean join has no ordinary grain boundary and little or no resistance, whereas two conductors' has its own. The repeat is too small for wide islands. Semilocal functionals can make an oxide or a halide conduct too well."}, "layers_in_r²SCAN": {"lower Mo": {"crystal": "bcc", "surface_cells": 6, "principal_strains_in_the_plane_percent": [0.0, 0.0], "strain_along_the_normal_percent": 0.0}, "N": {"atoms": {"N": 4}, "atoms_per_nm2": 6.7, "range_of_their_heights_A": 0.0}, "upper Mo": {"crystal": "bcc", "surface_cells": 6, "principal_strains_in_the_plane_percent": [0.0, 0.0], "strain_along_the_normal_percent": 0.0, "least_angle_between_its_closest_rows_and_those_of_the_crystal_below_deg": 0}, "the_conductor's_atoms_at_the_join_beyond_two_perfect_faces": 0}, "resistance": {"by_method": {"r²SCAN": {"specific_resistance_fOhm_m2": 1.22, "conductance_per_fOhm_m2": 0.4947, "perfect_crystal's_ballistic_conductance_per_fOhm_m2": 1.24, "percent_of_channels_reflected": 60.2, "change_in_the_resistance_on_every_other_k_point_percent": -2.1}, "PBEsol": {"specific_resistance_fOhm_m2": 1.11, "conductance_per_fOhm_m2": 0.5268, "perfect_crystal's_ballistic_conductance_per_fOhm_m2": 1.27, "percent_of_channels_reflected": 58.7, "change_in_the_resistance_on_every_other_k_point_percent": -2.1}, "LAK": {"specific_resistance_fOhm_m2": 1.36, "conductance_per_fOhm_m2": 0.4563, "perfect_crystal's_ballistic_conductance_per_fOhm_m2": 1.21, "percent_of_channels_reflected": 62.2, "change_in_the_resistance_on_every_other_k_point_percent": -1.6}}, "range_across_methods_as_percent_of_their_mean": 20.3, "what_it_adds_to_a_via_of_10_by_10_nm_in_r²SCAN_ohm": 12.2}, "adhesion": {"the weakest cut": {"work_of_separation_J_m2": {"r²SCAN": 4.25, "PBEsol": 4.51, "RPBE": 3.54}, "N_atoms_on_each_half": {"lower": 2, "upper": 2}, "outer_layers_of_each_relaxed_half_ending_at_its_face": {"lower": "6 Mo / 6 Mo / 6 Mo + 2 N", "upper": "6 Mo / 6 Mo / 6 Mo + 2 N"}, "work_functions_of_the_parted_faces_in_r²SCAN_eV": {"lower half": 3.7, "upper half": 3.68}}}, "other_low_forms": [{"r²SCAN_energy_over_the_given_form_J_m2": 0.036, "r²SCAN_specific_resistance_fOhm_m2": 1.02}, {"r²SCAN_energy_over_the_given_form_J_m2": 0.047, "r²SCAN_specific_resistance_fOhm_m2": 0.969}], "with_copper_for_comparison": {"Cu(111) | about 7.5 N atoms per nm² | Cu(111)": {"specific_resistance_fOhm_m2": {"r²SCAN": 1.45, "PBEsol": 1.42, "LAK": 1.49}, "work_of_separation_J_m2": {"r²SCAN": 2.31, "PBEsol": 2.48, "RPBE": 1.54}, "notes": ["On parting, 9 Cu of the leads moved by over 1 Å (up to 2.1), and the work includes whatever that rebuilding gains."]}}, "bonds_and_charges_in_r²SCAN": {"N": {"its_atoms": {"N": {"atoms": 4, "mean_bader_charge_e": -1.54, "mean_hirshfeld_moment_muB": 0.0}}, "their_neighbours": {"N-N": {"shortest_A": 3.04}, "N-Mo": {"shortest_A": 1.97, "within_2.59_A": {"for_each_atom": 6.0, "mean_A": 2.18}}}, "the_leads'_atoms_within_its_range_of_heights": {"Mo": {"atoms": 2, "mean_bader_charge_e": 0.47, "mean_hirshfeld_moment_muB": 0.03}}, "the_leads'_atoms_that_it_touches_beyond_that_range": {"Mo": {"atoms": 12, "mean_bader_charge_e": 0.4, "mean_hirshfeld_moment_muB": -0.03}}}, "the leads' deeper relaxed planes": {"lower Mo": {"Mo": {"atoms": 14, "mean_bader_charge_e": 0.02, "mean_hirshfeld_moment_muB": -0.03}}, "upper Mo": {"Mo": {"atoms": 18, "mean_bader_charge_e": 0.01, "mean_hirshfeld_moment_muB": 0.02}}}, "net_bader_charge_e_per_nm2": {"N": -10.4}}, "notes": ["From the bottom up, the repeat's layers of atoms around the N are 6 Mo / 6 Mo / 6 Mo + 4 N / 6 Mo / 6 Mo, with 1.5, 1.9, 1.9 and 1.5 Å between their mean heights. The plane there that the fewest bonds between the leads' atoms cross has 55% as many as in the lower crystal, counting a bond as fading from 2.81 to 3.14 Å.", "In r²SCAN the program warned that its search may have missed a lower electronic state of the stack.", "r²SCAN found moments of up to 1.1 μB in the stack, 1.0 μB in the lower half and 1.1 μB in the upper half, counting the slab's far faces. The other methods' single points lost them, so those moments may be an artefact of r²SCAN."], "structure": {"about": "The relaxed slab. Its first 18 atoms and its next 18 are perfect crystal, which the lower and the upper lead continue.", "cell_A": [[7.0454, 0.0, 0.0], [2.8182, 8.4545, 0.0], [0.0, 0.0, 35.0]], "atoms_A": [["Mo", 3.523, 3.523, 9.651], ["Mo", 6.341, 4.932, 9.651], ["Mo", 2.114, 6.341, 9.651], ["Mo", 4.932, 7.75, 9.651], ["Mo", 4.932, 0.705, 9.651], ["Mo", 0.705, 2.114, 9.651], ["Mo", 1.409, 4.227, 8.075], ["Mo", 4.227, 5.636, 8.075], ["Mo", 7.045, 7.045, 8.075], ["Mo", 0.0, 0.0, 8.075], ["Mo", 2.818, 1.409, 8.075], ["Mo", 5.636, 2.818, 8.075], ["Mo", 6.341, 4.932, 6.5], ["Mo", 2.114, 6.341, 6.5], ["Mo", 4.932, 7.75, 6.5], ["Mo", 4.932, 0.705, 6.5], ["Mo", 0.705, 2.114, 6.5], ["Mo", 3.523, 3.523, 6.5], ["Mo", 1.409, 4.227, 24.368], ["Mo", 5.637, 2.818, 24.368], ["Mo", 2.818, 1.409, 24.368], ["Mo", 0.0, 0.0, 24.368], ["Mo", 7.046, 7.045, 24.368], ["Mo", 4.227, 5.636, 24.368], ["Mo", 6.341, 4.932, 25.944], ["Mo", 3.523, 3.523, 25.944], ["Mo", 0.705, 2.114, 25.944], ["Mo", 4.932, 0.704, 25.944], ["Mo", 4.932, 7.75, 25.944], ["Mo", 2.114, 6.341, 25.944], ["Mo", 4.227, 5.636, 27.519], ["Mo", 1.409, 4.227, 27.519], ["Mo", 5.637, 2.818, 27.519], ["Mo", 2.818, 1.409, 27.519], ["Mo", 0.0, 0.0, 27.519], ["Mo", 7.046, 7.045, 27.519], ["Mo", 4.778, 0.755, 16.225], ["Mo", 0.881, 2.055, 16.231], ["Mo", 3.463, 3.54, 16.215], ["Mo", 6.187, 4.982, 16.225], ["Mo", 2.29, 6.282, 16.231], ["Mo", 4.873, 7.767, 16.215], ["Mo", 2.848, 1.399, 14.46], ["Mo", 5.618, 2.823, 14.248], ["Mo", 1.438, 4.219, 14.216], ["Mo", 4.257, 5.626, 14.461], ["Mo", 7.027, 7.05, 14.248], ["Mo", 0.029, -0.008, 14.216], ["Mo", 0.709, 2.113, 12.809], ["Mo", 3.521, 3.523, 12.822], ["Mo", 6.337, 4.933, 12.81], ["Mo", 2.118, 6.34, 12.809], ["Mo", 4.931, 7.751, 12.822], ["Mo", 4.928, 0.705, 12.81], ["Mo", 5.644, 2.815, 11.192], ["Mo", 1.407, 4.227, 11.186], ["Mo", 4.23, 5.635, 11.23], ["Mo", 7.053, 7.043, 11.192], ["Mo", -0.002, 0.0, 11.186], ["Mo", 2.821, 1.408, 11.23], ["Mo", 2.852, 1.397, 17.947], ["Mo", 0.025, -0.008, 18.206], ["Mo", 7.027, 7.051, 18.174], ["Mo", 4.261, 5.624, 17.947], ["Mo", 1.434, 4.219, 18.206], ["Mo", 5.618, 2.823, 18.174], ["Mo", 0.709, 2.113, 19.634], ["Mo", 4.927, 0.705, 19.636], ["Mo", 4.929, 7.751, 19.618], ["Mo", 2.118, 6.34, 19.634], ["Mo", 6.336, 4.933, 19.636], ["Mo", 3.52, 3.524, 19.618], ["Mo", 5.641, 2.816, 21.232], ["Mo", 2.821, 1.408, 21.19], ["Mo", -0.004, 0.001, 21.239], ["Mo", 7.05, 7.043, 21.232], ["Mo", 4.23, 5.635, 21.19], ["Mo", 1.405, 4.229, 21.239], ["Mo", 3.521, 3.523, 22.792], ["Mo", 0.703, 2.114, 22.793], ["Mo", 4.93, 0.706, 22.794], ["Mo", 4.93, 7.75, 22.792], ["Mo", 2.112, 6.341, 22.793], ["Mo", 6.34, 4.933, 22.794], ["N", 0.025, -0.008, 16.215], ["N", 1.435, 4.219, 16.215], ["N", 5.812, 2.759, 16.215], ["N", 7.22, 6.986, 16.215]]}, "run_times": ["r²SCAN relaxation of a bulk crystal, in our DFT code (1 atoms): 7 s on 8 vCPUs (AMD EPYC).", "r²SCAN relaxation of the bulk crystals on their common plane lattice, in our DFT code (1 atoms): 12 s on 16 vCPUs (Intel Xeon).", "search for the stack's forms with the learned potentials PET-MAD-XS and PET-MAD, 4 runs (88 atoms): 923 to 1,913 s each on 16 vCPUs (AMD EPYC).", "r²SCAN relaxation of the stack, in our DFT code, 17 runs (86 to 88 atoms): 324 to 1,613 s each on 16 vCPUs (AMD EPYC, Intel Xeon).", "r²SCAN single point of a strained bulk crystal, in our DFT code (1 atoms): 24 s on 16 vCPUs (Intel Xeon).", "r²SCAN single point, in our DFT code, 5 runs (38 to 88 atoms): 2,325 to 25,760 s each on 16 vCPUs (Intel Xeon, Intel Xeon 6975P-C).", "r²SCAN single point, in our DFT code, 3 runs (88 atoms): 176 to 490 s each on one H100.", "search for the weakest cut with the learned potentials PET-MAD-XS and PET-MAD, 2 runs (88 atoms): 179 to 264 s each on 16 vCPUs (AMD EPYC).", "r²SCAN relaxation of one of the parted halves, in our DFT code, 12 runs (38 to 50 atoms): 56 to 194 s each on 16 vCPUs (AMD EPYC, AMD EPYC 9755, Intel Xeon, Intel Xeon 6975P-C).", "PBEsol relaxation of a bulk crystal, in our DFT code (1 atoms): 12 s on 8 vCPUs (AMD EPYC).", "PBEsol single point, in our DFT code, 2 runs (38 to 50 atoms): 188 to 256 s each on 16 vCPUs (AMD EPYC 9755, Intel Xeon 6975P-C).", "RPBE relaxation of a bulk crystal, in our DFT code (1 atoms): 11 s on 8 vCPUs (AMD EPYC).", "RPBE single point, in our DFT code, 2 runs (38 to 50 atoms): 256 to 731 s each on 16 vCPUs (AMD EPYC 9755, Intel Xeon 6975P-C).", "PBEsol single point, in our DFT code (88 atoms): 21 s on one H100.", "RPBE single point, in our DFT code (88 atoms): 26 s on one H100.", "r²SCAN transmission in our DFT code, 3 runs (172 atoms): 76 to 82 s each on one H100.", "PBEsol transmission in our DFT code (172 atoms): 76 s on one H100.", "LAK transmission in our DFT code (172 atoms): 96 s on one H100."]}